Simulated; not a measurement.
{"formula": "Fr3Sr2F7", "space_group": "I4/mmm", "property": "refractive index and optical absorption", "method": {"name": "r²SCAN by independent particles, moved to HSE06's gap, without excitons, local fields, phonons or spin–orbit coupling", "program": "dft", "known_error": "In our tests on 54 crystals with direct gaps over 1.2 eV, it missed the refractive index measured below the gap by 3% on average, while Abbe numbers were about a quarter too high, and absorption near the edge was often only half the measured."}, "notes": ["The onsets rest on HSE06's gap, which is too narrow in such halides, and leave out excitons, which lower a real edge and so take back part of that error. In our tests on five, that gap lay from 1.5 eV under the measured edge of absorption to 0.3 above it.", "The remaining notes are on the crystal's structure and ground state.", "Nearly all the compounds of Fr from which the hull is built are copies of like elements' compounds, so a missing competing phase is likelier than usual.", "The gap of a halide in r²SCAN is typically 25 to 35% too narrow, by our tests.", "With spin–orbit coupling a gap in r²SCAN is usually too narrow, so it needn't be nearer the real one than the gap without."], "caution": "Some of these results are doubtful; see the notes after them.", "structure": {"cell": {"a": 4.774, "c": 24.821}, "sites": [["Fr", "2a", 0, 0, 0], ["Fr", "4e", 0, 0, 0.1873], ["Sr", "4e", 0, 0, 0.403], ["F", "2b", 0, 0, 0.5], ["F", "4e", 0, 0, 0.3066], ["F", "8g", 0, 0.5, 0.0959]], "relaxed_in": "r²SCAN", "starting_structure": "a guess, made by putting other elements into another crystal's structure, with its cell estimated from like compounds, by learned potentials and a fit to DFT's volumes"}, "values": {"refractive_index_at_long_wavelengths": 1.52, "electronic_permittivity": 2.32, "refractive_index_at_589_nm": 1.53, "birefringence_at_long_wavelengths": 0.002, "birefringence_at_589_nm": 0.002, "abbe_number": 80, "onset_of_direct_absorption_at_1_per_μm_eV": 7.47, "onset_above_band_gap_eV": 0.2, "onset_of_direct_absorption_at_10_per_μm_eV": 8.85, "direct_absorption_at_589_nm_per_μm": 0, "efficiency_of_an_ideal_solar_cell_0.5_μm_thick_by_direct_absorption_percent": 0.0}, "ground_state": {"method": "r²SCAN", "program": "dft", "energy_above_hull_meV_per_atom": 5, "magnetic_order": "none"}, "notes_on_the_results": {"notes": ["Every transition is moved up by 1.14 eV, which makes the least direct gap 7.37 eV, as in HSE06. The band gap in HSE06 is 7.27 eV, and without phonons nothing is absorbed between the two.", "The transition across r²SCAN's least direct gap, at Γ, is allowed: its Kane energy 2|p|²/m is 1.14 eV, as a mean over polarisations (0.00 across c and 3.4 along c). That is summed over the 3 transitions within about 0.03 eV of the lowest. Another strong transition lies only 0.10 eV higher, and isn't counted.", "Some polarisation reaches 1 per μm at 7.40 eV, and at 7.49 eV all of them do, a spread of 0.09 eV. By axis, it is first reached at 7.49 eV across c and 7.40 eV along c.", "Up to 14 eV, the mean ε₂, smoothed by 0.1 eV, has peaks of 2.7 at 11.3 eV and 2.5 at 13.0 eV.", "Spin–orbit coupling, which is left out, narrows the least direct gap by 0.23 eV, and may move the onsets by as much."]}, "run_times": {"this_property": ["HSE06 single point with band energies (12 atoms, 25 k-points, bands at 5 k-points): 8 s on 16 vCPUs (AMD EPYC).", "r²SCAN single point with independent-particle optics, 2 runs (12 atoms, 64 k-points): 34 s (1 k-point for the optics, 44 empty bands) and 4.6 min (67 empty bands, k·p interpolation between the k-points) on 4 vCPUs (Intel Xeon).", "Together these used 23 vCPU-minutes."]}}